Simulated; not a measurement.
{"formula": "CdMnGa4S8", "space_group": "P-4", "property": "effective masses", "method": {"name": "r²SCAN without spin–orbit coupling or phonons, as the bare bands' conductivity masses, averaged over each edge's carriers at 300 K", "program": "The DFT code and BoltzTraP2 26.3.1", "known_error": "We have no test on magnets or on bands as narrow as its holes', whose masses depend strongly on the functional, and whose real carriers often hop as small polarons."}, "notes": ["A carrier's mass is the harmonic mean over directions.", "The distance to the next band is the least at one k-point, among the states within 0.1 eV of the edge.", "The masses are averaged over magnetic domains.", "The moments are held in their order, which a real crystal may have lost at 300 K. Another order, even of nearly the same energy, can halve or double a heavy mass.", "The remaining notes are on the crystal's structure and ground state.", "r²SCAN can choose the wrong magnetic order, or give one to a crystal that really has none."], "caution": "The crystal's structure or ground state is in some doubt; see the notes after the results.", "structure": {"cell": {"a": 5.527, "c": 10.248}, "sites": [["Cd", "1a", 0, 0, 0], ["Mn", "1d", 0.5, 0.5, 0.5], ["Ga", "1b", 0, 0, 0.5], ["Ga", "1c", 0.5, 0.5, 0], ["Ga", "2g", 0, 0.5, 0.2524], ["S", "4h", 0.2359, 0.2412, 0.3707], ["S", "4h", 0.2695, 0.2684, 0.863]], "relaxed_in": "r²SCAN", "starting_structure": "a calculated one, made by putting other elements into a structure from the Materials Project or the Crystallography Open Database and relaxing it with the learned potential PET-OMat"}, "values": {"electron_mass_mₑ": 0.48, "electron_masses_by_direction_mₑ": {"in the ab plane": 0.47, "along c": 0.52}, "electron_density_of_states_mass_mₑ": 0.42, "effective_density_of_conduction_states_at_300_K_per_cm3": 6.9e+18, "distance_to_the_next_conduction_band_of_its_spin_eV": 0.32, "hole_mass_mₑ": 6.8, "hole_masses_by_direction_mₑ": {"in the ab plane": 6.4, "along c": 7.7}, "hole_density_of_states_mass_mₑ": 8.2, "effective_density_of_valence_states_at_300_K_per_cm3": 5.9e+20, "distance_to_the_next_valence_band_of_its_spin_eV": 0.11}, "ground_state": {"method": "r²SCAN", "program": "dft", "energy_above_hull_meV_per_atom": 1, "magnetic_order": "antiferromagnetic"}, "notes_on_the_results": {"notes": ["The magnetic cell is twice as large as the crystal's primitive cell. That folds the bands, so the next band can be the same one, brought from another wavevector.", "The remaining notes are on the crystal's structure and ground state.", "Without a U, the gap in r²SCAN of a compound with moments on an open d shell can be several times too narrow."]}, "run_times": {"this_property": ["r²SCAN single point with band energies, 7 runs (28 atoms, 64 k-points, spin-polarised): from 41 s (bands at 1 k-point) to 6.2 min (bands at 320 k-points) on 16 vCPUs, summing to 21 min.", "BoltzTraP2, band interpolation and Boltzmann transport (28 atoms, 12 bands, 486 irreducible k-points): 12 s on 4 vCPUs (AMD EPYC).", "Together these used 5.5 vCPU-hours."]}}